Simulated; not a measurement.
{"formula": "Sr2Pd3Ge5", "space_group": "Ibam", "property": "optical response and colour of a metal", "method": {"name": "r²SCAN", "program": "dft", "known_error": "In our tests on 21 metals, its reflectance near 633 nm missed the measured one by 4 percentage points in the median, but by 19 to 28 in copper, TiN and AuAl₂, and in an earlier test by 38 in VN."}, "notes": ["The spectrum is that of independent particles, without local fields or spin–orbit coupling. The free electrons' damping isn't calculated, but taken as 0.1 eV. The transitions between bands are smeared by 0.1 eV, and their lifetimes, which would smooth peaks and dips, are left out.", "A reflectance is a flat surface's at normal incidence, and the colour is that of its mirror reflection in daylight. They and ε are means over polarisations. The film is free-standing and has that mean ε, and the sunlight is AM1.5G. The sphere is far smaller than the wavelength, and a value for a range is a mean over photon energy.", "The lowest plasmon is taken as the first energy at which ε₁ rises through zero with an ε₂ under 2, or under 5 if that zero is sharp. The strongest peak of energy loss can lie far higher. Over 8 eV ε₁ often grazes zero, so the plasmon can be many eV wide, and another zero could have counted. Its energy hasn't been tested against measurement."], "structure": {"cell": {"a": 10.42, "b": 12.361, "c": 6.17}, "sites": [["Sr", "8j", 0.2354, 0.3702, 0], ["Pd", "4a", 0, 0, 0.25], ["Pd", "8j", 0.1118, 0.6365, 0], ["Ge", "4b", 0.5, 0, 0.25], ["Ge", "8g", 0, 0.2299, 0.25], ["Ge", "8j", 0.1492, 0.1084, 0]], "relaxed_in": "r²SCAN", "starting_structure": "a calculated one from the Alexandria database"}, "values": {"unscreened_plasma_energy_of_free_electrons_eV": 3.54, "least_unscreened_plasma_energy_over_polarisations_eV": 3.21, "polarisation_of_plasmon_and_onset": "along c", "lowest_plasmon_eV": 13.43, "interband_onset_eV": null, "reflectance_percent": {"450 nm": 46, "550 nm": 53, "633 nm": 60, "650 nm": 61}, "permittivity_at_633_nm": {"ε1": -7.0, "ε2": 13}, "interband_ε2": {"0.5 eV": 94, "0.75 eV": 60, "1 eV": 37, "1.25 eV": 25, "1.5 eV": 19, "2 eV": 13, "3 eV": 8.3, "5 eV": 7.5}, "plasmonic_quality_−ε1/ε2_at_633_nm": 0.53, "colour_CIELAB": {"L*": 79, "a*": 1, "b*": 8, "C*": 8}, "sunlight_absorbed_by_an_opaque_piece_percent": 38, "daylight_through_a_10_nm_film_percent": 36, "width_of_hyperbolic_range_eV": 0.0, "absorption_of_a_small_sphere_in_water_um2_per_um3": {"400 to 700 nm": 24, "700 to 1350 nm": 5.4}, "mean_interband_ε2_from_800_to_2500_nm": 43}, "ground_state": {"method": "r²SCAN", "program": "dft", "energy_above_hull_meV_per_atom": 2, "magnetic_order": "none"}, "notes_on_the_results": {"notes": ["The free electrons' plasma energy is 3.54 eV (3.2 along a, 3.4 along b and 3.9 along c). The plasmon is given for light polarised along c, where the crystal conducts best. With the transitions between bands, the lowest plasmon lies at 13.43 eV, where that polarisation's ε₁ rises through zero and ε₂, with the free electrons' part, is 0.85.", "For light polarised along c, the ε₂ of the transitions between bands is already over 1 at 0.3 eV, the lowest energy that is looked at, so no onset is given. A clear window, in which it stays under 1 just above the plasmon, is looked for only where the plasmon lies under 5 eV.", "At 633 nm, by axis, ε is −3.2 + 13i along a, −7.2 + 12i along b and −11 + 15i along c. Depending on the polarisation, it reflects 52% along a, 61% along b and 66% along c, a contrast of 14 points.", "The absorption of a small sphere of it in water has no strong, clear peak between 0.5 and 5 eV, but rises to 61 μm² per μm³ by 5 eV. The sphere's plasmon needs ε₁ near −3.5 and a small ε₂.", "From 2.66 eV to 4.76 eV, ε₁ is negative for one polarisation and positive for another, and that is the widest of several such stretches. But to count as hyperbolic it has to be larger in size than ε₂ in both, and no such range is 0.05 eV wide. Within that stretch it comes nearest at 3.36 eV, where ε is 1.2 + 9.1i along a, 2.1 + 8.1i along b and −2.0 + 7.2i along c."]}, "run_times": {"this_property": ["r²SCAN single point with independent-particle optics (20 atoms, 192 k-points, 96-point k-mesh for the optics, 310 bands, k·p interpolation between the k-points): 2.5 min on 16 vCPUs (AMD EPYC)."]}}